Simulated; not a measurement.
{"formula": "Li2Mo4O13", "space_group": "P-1", "property": "relaxed structure and formation energy", "method": {"name": "r²SCAN", "program": "dft", "known_error": "On oxides and halides in our tests, it missed measured formation enthalpies by 0.07 eV per atom and volumes by 1% on average. Its competing phases and elements may have used any of our builds. Put on one zero, their energies agreed within 0.13 meV per atom in nine of ten, but about one magnetic run in fifty ended in another state."}, "notes": ["A learned potential took the relaxation's first steps, and DFT finished it. No distortion of lower symmetry was looked for, except any that an order of spins or orbitals brings, so the crystal may be unstable against one.", "The hull is built from a list of measured and predicted phases of these elements, in the same method. Most of those were relaxed by a learned potential and then loosely by DFT, which in a few left the potential's cell as it was.", "In our tests the cohesive energies of 22 transition metals missed by 0.4 eV per atom on average, and a compound carries its elements' errors in proportion.", "A label such as Li1 counts that element's sites, in the structure's order.", "The formation energy is relative to bcc Li, bcc Mo and O₂ molecules.", "The gap in r²SCAN is typically 20 to 30% too narrow, by our tests."], "structure": {"cell": {"a": 8.232, "b": 8.606, "c": 11.559, "alpha": 111.16, "beta": 94.79, "gamma": 95.72}, "sites": [["Li", "2i", 0.1966, 0.035, 0.3762], ["Li", "2i", 0.2011, 0.4808, 0.993], ["Li", "2i", 0.4033, 0.0083, 0.6266], ["Mo", "2i", 0.0832, 0.6732, 0.6387], ["Mo", "2i", 0.1271, 0.302, 0.6375], ["Mo", "2i", 0.1353, 0.8526, 0.034], ["Mo", "2i", 0.2695, 0.679, 0.3649], ["Mo", "2i", 0.4678, 0.1646, 0.9641], ["Mo", "2i", 0.4738, 0.6551, 0.6376], ["O", "1a", 0, 0, 0], ["O", "2i", 0.003, 0.3272, 0.005], ["O", "2i", 0.0504, 0.2161, 0.4164], ["O", "2i", 0.0592, 0.532, 0.3983], ["O", "2i", 0.0916, 0.813, 0.3866], ["O", "2i", 0.1097, 0.7641, 0.7967], ["O", "2i", 0.1601, 0.9359, 0.1934], ["O", "2i", 0.1606, 0.3768, 0.7958], ["O", "2i", 0.2403, 0.1376, 0.586], ["O", "2i", 0.2442, 0.4878, 0.6112], ["O", "2i", 0.2522, 0.5838, 0.2084], ["O", "2i", 0.283, 0.7619, 0.5921], ["O", "2i", 0.3147, 0.714, 0.0029], ["O", "2i", 0.3475, 1.0004, 0.0083], ["O", "2i", 0.3561, 0.3286, 0.0014], ["O", "2i", 0.3923, 0.194, 0.3817], ["O", "2i", 0.4109, 0.5358, 0.4159], ["O", "2i", 0.4112, 0.8566, 0.4044], ["O", "2i", 0.4374, 0.0777, 0.8037], ["O", "2i", 0.4835, 0.7125, 0.7946]], "relaxed_in": "r²SCAN", "before_relaxation": {"source": "a calculated one from the Materials Project", "space_group": "P-1", "cell": {"a": 8.394, "b": 8.767, "c": 11.863, "alpha": 110.95, "beta": 94.45, "gamma": 96.32}, "sites": [["Li", "2i", 0.1921, 0.0366, 0.3749], ["Li", "2i", 0.2064, 0.4764, 0.9893], ["Li", "2i", 0.3964, 0.0126, 0.6295], ["Mo", "2i", 0.0841, 0.6718, 0.6366], ["Mo", "2i", 0.1213, 0.3034, 0.6369], ["Mo", "2i", 0.1339, 0.8547, 0.035], ["Mo", "2i", 0.2733, 0.6775, 0.3657], ["Mo", "2i", 0.4717, 0.1628, 0.9636], ["Mo", "2i", 0.4726, 0.6539, 0.6353], ["O", "1a", 0, 0, 0], ["O", "2i", 0.0072, 0.3241, 0.0036], ["O", "2i", 0.0473, 0.2176, 0.4192], ["O", "2i", 0.061, 0.5333, 0.3987], ["O", "2i", 0.0971, 0.8121, 0.3837], ["O", "2i", 0.1064, 0.7644, 0.7929], ["O", "2i", 0.1552, 0.9378, 0.1927], ["O", "2i", 0.1589, 0.3776, 0.7938], ["O", "2i", 0.2332, 0.1393, 0.5864], ["O", "2i", 0.2413, 0.4896, 0.6105], ["O", "2i", 0.2591, 0.5809, 0.2109], ["O", "2i", 0.2856, 0.7639, 0.5923], ["O", "2i", 0.3107, 0.7148, 0.0065], ["O", "2i", 0.3483, 0.9986, 0.0084], ["O", "2i", 0.3629, 0.3279, 0.0022], ["O", "2i", 0.3892, 0.1943, 0.3807], ["O", "2i", 0.4125, 0.5368, 0.4181], ["O", "2i", 0.4163, 0.8546, 0.4032], ["O", "2i", 0.4362, 0.078, 0.8052], ["O", "2i", 0.4815, 0.7081, 0.7906]]}}, "values": {"formation_energy_eV_per_atom": -2.154, "energy_above_hull_meV_per_atom": 9, "cohesive_energy_eV_per_atom": 5.45, "band_gap_eV": 2.58, "gap_is_direct": false, "least_direct_gap_eV": 2.6, "density_g_per_cm3": 4.0, "volume_Å3_per_atom": 13.22, "magnetic_order": "none", "dimensions_of_bonding": 3, "is_polar": false, "nearest_neighbours_Å": {"Mo–O": 1.68, "Li–O": 1.9}, "neighbours": {"Li1": "6 O (5 at 1.96 to 2.24 and 1 at 2.53 Å) [LiO₆ octahedron, uneven bonds, angles 68 to 114°]", "Li2": "6 O at 1.94 to 2.47 Å [LiO₆ octahedron, uneven bonds, angles 69 to 113°]", "Li3": "6 O (4 at 1.90 to 2.13 and 2 at 2.44 to 2.52 Å) [LiO₆ octahedron, uneven bonds, angles 68 to 108°]", "Mo1": "6 O (5 at 1.69 to 2.13 and 1 at 2.58 Å) [MoO₆ octahedron, uneven bonds, angles 74 to 107°]", "Mo2": "6 O (4 at 1.69 to 1.92 and 2 at 2.31 to 2.40 Å) [MoO₆ octahedron, uneven bonds, angles 71 to 106°]", "Mo3": "5 O at 1.70 to 2.16 Å [MoO₅ square pyramid; 1 more O at 2.55 Å]", "Mo4": "6 O (2 at 1.68 to 1.72, 3 at 1.93 to 2.19 and 1 at 2.45 Å, the nearest two 106° apart) [MoO₆ octahedron, uneven bonds, angles 72 to 106°]", "Mo5": "5 O (4 at 1.71 to 1.92 and 1 at 2.26 Å) [distorted MoO₅ square pyramid; 1 more O at 2.58 Å]", "Mo6": "6 O (2 at 1.69 to 1.71 and 4 at 1.91 to 2.38 Å, the nearest two 104° apart) [MoO₆ octahedron, uneven bonds, angles 71 to 105°]", "O1": "2 Mo at 1.89 Å (180° apart)", "O2 and O9": "1 Mo at 1.72 Å and 2 Li (1 at 1.96 to 2.04 and 1 at 2.24 to 2.47 Å)", "O3": "2 Mo at 1.75 and 2.40 Å and 1 Li at 2.01 Å", "O4": "4 Mo (1 at 1.91 and 3 at 2.19 to 2.58 Å)", "O5 and O13": "2 Mo at 1.91 to 1.97 Å and 1 Li at 2.06 to 2.09 Å", "O6 and O20": "1 Mo at 1.69 Å", "O7, O8, O15 and O19": "1 Mo at 1.69 to 1.72 Å and 1 Li at 1.90 to 2.11 Å", "O10": "3 Mo (1 at 1.92, 1 at 2.13 and 1 at 2.19 Å)", "O11": "1 Mo at 1.68 Å and 1 Li at 2.31 Å", "O12": "3 Mo (1 at 1.94, 1 at 2.02 and 1 at 2.45 Å) and 1 Li at 2.13 Å", "O14": "3 Mo (1 at 1.89, 1 at 2.16 and 1 at 2.26 Å)", "O16": "1 Mo at 1.71 Å and 2 Li at 1.99 and 2.52 Å", "O17": "3 Mo (1 at 1.91, 1 at 1.98 and 1 at 2.38 Å, the nearest two 147° apart)", "O18": "1 Mo at 1.72 Å and 3 Li (1 at 1.96, 1 at 2.44 and 1 at 2.53 Å)"}, "shortest_distances_of_other_pairs_Å": {"Li–Mo": 3.14, "Mo–Mo": 3.23, "Li–Li": 3.32}, "lowest_mixture_of_other_formulas": [{"formula": "MoO3", "space_group": "P2_1/c", "share_of_atoms": 0.632, "formation_energy_eV_per_atom": -2.069, "structure_is_from": "the Materials Project"}, {"formula": "Li2MoO4", "space_group": "R-3", "share_of_atoms": 0.368, "formation_energy_eV_per_atom": -2.323, "structure_is_from": "the Materials Project"}], "energy_above_that_mixture_meV_per_atom": 9}, "measured": ["Measured on Li2Mo4O13 (P21): volume 13.11 Å³/atom (153 K, diffraction)."], "notes_on_the_results": {"notes": ["Through its 6 O, Li1 shares edges with 2 Li and 2 Mo, and corners with 4 Mo. Through its 6 O, Li2 shares edges with 1 Li and 1 Mo, and corners with 5 Mo. Through its 6 O, Li3 shares edges with 3 Li and 2 Mo, and corners with 4 Mo. Through its 5 to 6 O, each Mo shares edges with 0 to 2 Li and 1 to 5 Mo, and corners with 1 to 3 Li and 1 to 2 Mo (Mo–O–Mo 147 to 180°).", "The MoO₃ in the mixture lies 28 meV per atom below a measured form, which is in space group Pnma (COD 9014987).", "Another structure of this formula, in space group P2_1, is level with the crystal, and has nearly the same volume.", "The relaxed crystal is itself among the listed phases, one from the Materials Project, and the Materials Project or the COD lists a sample in its space group.", "No moments survive from a start with parallel spins.", "The band gap is indirect, from the zone-boundary point k = (0, 0, 0.5) to a point near k = (0.23, −0.05, 0.12). At their nearest, the two edges' k-points lie 0.28 Å⁻¹ apart. The least direct gap lies at Γ. Here k is in the reciprocal axes of the conventional cell."]}, "run_times": {"relaxation_and_ground_state": ["The learned potential PET-MAD, first guess at the structure, which DFT may not use (57 atoms): 18 s on 4 vCPUs (Intel Xeon).", "r²SCAN single point, 2 runs (57 atoms): 20 s (60 k-points) and 22 s (18 k-points, spin-polarised) on 16 vCPUs (AMD EPYC).", "r²SCAN relaxation (57 atoms, 18 k-points, 8 steps): 26 s on 16 vCPUs (AMD EPYC).", "r²SCAN single point with band energies, 3 runs (57 atoms, 18 k-points): from 11 s (bands at 15 k-points) to 58 s (bands at 95 k-points) on 16 vCPUs (AMD EPYC), summing to 97 s.", "Together these used 45 vCPU-minutes."]}}